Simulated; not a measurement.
{"formula": "HfO2", "space_group": "Pca2_1", "property": "point defect", "of": {"defect": "Si on O's site", "site": ["O", "4a", 0.133, 0.43, 0.3602]}, "method": {"name": "HSE06 supercell at one k-point, with the atoms relaxed from where r²SCAN left them after a search in PBEsol, and corrected for its size, with r²SCAN's changes of energy in a larger supercell of 192 atoms", "program": "VASP 6.6.1, with our DFT code for the band gap and the permittivities, and pydefect 0.10.1 for the correction", "known_error": "This sort of defect wasn't checked systematically, but donors' levels deeper than 0.1 eV were 0.3 eV from measured ones on average, and anion vacancies' 0.5 eV; those tests had no larger supercell and no relaxation in the hybrid. This method failed a later check on impurities of many sorts, though it would have passed without the cases in Ge. It missed 11 of 52 measured levels, and we allowed at most a fifth. With each missed one put at a band edge, it was off by 17% of the gap on average, and a guess of mid-gap by 24%. That leaves out 54 more, which it hadn't settled or hadn't been run for. Of the 33 in hosts other than Ge it missed 2, and was off by 9%, against that guess's 24%."}, "notes": ["VASP then relaxed the perfect cell and seven of the defect's structures in HSE06, on the same lattice. The perfect cell's atoms moved by up to 0.01 Å, which gained 0.02 eV, and the defect's structures were given the same moves beforehand. The valence-band top is the perfect cell's highest level, moved by r²SCAN's step from its k-point to the true top, and the gap of 6.1 eV is HSE06's by our DFT code. These values leave out spin–orbit coupling, which narrows the ground state's gap by 0.05 eV.", "The remaining notes are on the crystal's structure and ground state.", "The gap in r²SCAN is typically 20 to 30% too narrow, by our tests."], "caution": "Some of these results are doubtful; see the notes after them.", "structure": {"cell": {"a": 5.247, "b": 5.031, "c": 5.06}, "sites": [["Hf", "4a", 0.0325, 0.233, 0], ["O", "4a", 0.133, 0.43, 0.3602], ["O", "4a", 0.2321, 0.9611, 0.7499]], "relaxed_in": "r²SCAN", "starting_structure": "a calculated one from the Materials Project"}, "values": {"host_band_gap_eV": 6.08, "stable_charges": [4, 2, 0, -2], "further_charges_may_be_stable": true, "transition_levels": [{"charges": "+4/+2", "above_valence_band_eV": 3.42, "below_conduction_band_eV": 2.66}, {"charges": "+2/0", "above_valence_band_eV": 3.99, "below_conduction_band_eV": 2.09}, {"charges": "0/-2", "above_valence_band_eV": 4.68, "below_conduction_band_eV": 1.4}]}, "ground_state": {"method": "r²SCAN", "program": "our DFT code", "energy_above_hull_meV_per_atom": 20, "magnetic_order": "none"}, "notes_on_the_results": {"notes": ["Charges from +4 to −2 were calculated, in a supercell of 96 atoms whose images lie 10.5 Å apart. There, at one mean-value k-point, away from Γ, VASP relaxed 99 defect structures with PBEsol, and then, with r²SCAN, the best at each charge that the defect held. A relaxation stops, often at its first step in the second functional, once it is predicted to gain under 4 meV more in the first or 8 meV in the second, and that gain is counted. One that runs out of steps may have up to 50 meV left. The size correction (after Kumagai and Oba) uses a static permittivity of 19 to 24 by axis. Each of two sites of O had its own search through the charges. The numbers here are for the site O1, on which the defect costs least in r²SCAN, to within 0.05 eV, at a charge of 0.", "With r²SCAN, VASP also relaxed the states that are stable or nearly so in a larger supercell, of 192 atoms whose images lie 14.3 Å apart, and corrected them likewise. That changed their energies by +0.32 eV at +4, +0.07 eV at +3, +0.01 eV at +2, 0.00 eV at +1, −0.01 eV at 0, −0.01 eV at −1 and 0.00 eV at −2. HSE06 wasn't run in that cell, and its energies at those charges are given the same changes. A still larger cell might move a level by up to as much again, either way.", "As the Fermi level rises through the gap, the defect's charge goes from +4 to +2, then 0, then −2. (+4/+2) lies 3.42 eV above the valence-band top and 2.66 eV below the conduction-band bottom. It takes more than one electron at once (negative U), and there the charge +3 lies 0.39 eV higher. (+2/0) lies 3.99 eV above the valence-band top and 2.09 eV below the conduction-band bottom. It takes more than one electron at once, but there the charge +1 lies 0.03 eV higher, so near that a negative U isn't shown. (0/−2) lies 4.68 eV above the valence-band top and 1.40 eV below the conduction-band bottom. It takes more than one electron at once (negative U), and there the charge −1 lies 0.11 eV higher.", "Counting from the valence-band top, the study from r²SCAN's energies, in the same gap, has (+4/+2) at 3.34 eV; (+2/+1) at 3.89 eV; (+1/0) at 3.91 eV; (0/−2) at 4.58 eV.", "At a charge of −2, it has 4 Hf at 2.39 to 2.74 Å and 5 O at 2.61 to 2.85 Å, where O had 3 Hf at 2.03 to 2.14 Å and 3 O at 2.52 to 2.98 Å, and lies 0.8 Å off the site. At a charge of 0, it has 1 O at 1.82 Å, where O had 3 Hf at 2.03 to 2.14 Å (of which 3 Hf are now 2.47 to 2.56 Å away), and lies 0.9 Å off the site. At a charge of +2, it has 2 O at 1.73 to 1.78 Å, where O had 3 Hf at 2.03 to 2.14 Å (of which 3 Hf are now 2.48 to 2.85 Å away), and lies 1.1 Å off the site. At a charge of +4, it has 4 O at 1.69 to 1.85 Å, where O had 3 Hf at 2.03 to 2.14 Å (of which 3 Hf are now 2.44 to 3.88 Å away), and lies 1.7 Å off the site.", "The defect's own relaxation in HSE06 gained 0.02 eV at +4, 0.03 eV at +3, 0.03 eV at +2, 0.03 eV at +1, 0.03 eV at 0, 0.03 eV at −1 and 0.03 eV at −2.", "The following capture's numbers are only for information, and aren't settled, since one of its two states isn't counted as stable. At a charge of +3 the defect can capture an electron from the conduction-band bottom, which frees 3.05 eV. The atoms then move, by 3.1 amu^½ Å in mass-weighted distance, and give 1.04 eV to phonons, so the emission peaks at 2.01 eV. Of that relaxation, 0.30 eV is the correction for the cell's size, mostly for the ions' polarisation beyond it. The motion and its forces are only those within the cell. By the forces that set off that motion, the phonons' mean energy is 58 meV, and so the Huang–Rhys factor is 18. That makes the band 0.58 eV wide at half its height in the cold, and 0.64 eV at 300 K. The two states' parabolas cross 0.97 eV up, which is the classical barrier to capture without light. Any error in HSE06's gap passes into these energies. This capture is at the level (+3/+2), 3.03 eV above the valence-band top and 3.05 eV below the conduction-band bottom. That isn't among the levels above, since the state at a charge of +3 misses being stable by 0.39 eV where it comes nearest. In that state, with one unpaired electron and 56% of the atoms' spin on one Si and one Hf, it has 2 O at 1.70 Å, where O had 3 Hf at 2.03 to 2.14 Å (of which 3 Hf are now 2.63 to 3.00 Å away), and lies 1.3 Å off the site.", "At a charge of +4 at least one starting structure didn't settle, or rearranged the whole cell, and is left out.", "The levels on the other site are only for information, and are from r²SCAN's energies in the first supercell, counted from HSE06's valence-band top. On O2 it costs 0.25 eV less in mid-gap, and has (+4/+2) at 3.77 eV; (+2/0) at 4.18 eV; (0/−2) at 4.68 eV.", "No charge more positive than +4 was calculated, though it may reach one, so a level may be missing. Only the nearest neighbours are listed, so longer bonds may be left out. An element's sites are numbered in the order in which the structure lists them.", "HSE06 often makes so wide a gap too narrow, by a few tenths of an eV or, in the widest, by over 2 eV, so levels may lie further from one edge or both than is given, and one just inside the true gap may be missed.", "The functionals r²SCAN, HSE06 and DD-RSH-CAM agree that this defect can turn positive (a donor level) or negative (an acceptor level), but not on its charges: in r²SCAN it is stable at a charge of +4, +2, +1, 0 and −2; in HSE06 and DD-RSH-CAM at +4, +2, 0 and −2. A level counts here however deep it is, and needn't dope the crystal. Further charges may be stable in each. Of the levels that can be compared, (+4/+2) differs most: r²SCAN, HSE06 and DD-RSH-CAM put it 55%, 56% and 58% of the way up their gaps, and differ by 3% of the gap. These results aren't independent: each hybrid starts from r²SCAN's structures and spins and tries no other charge, and r²SCAN takes HSE06's band edges.", "The remaining notes are on the crystal's structure and ground state.", "The crystal lies 20 meV per atom above another structure of this formula, a measured one (COD 1528988) in space group P2_1/c."]}, "run_times": {"this_property": ["Our DFT code, r²SCAN single point (12 atoms, 96 k-points): 13 s on 4 vCPUs (AMD EPYC).", "Our DFT code, HSE06 single point with band energies (12 atoms, 36 k-points, bands at 10 k-points): 60 s on 16 vCPUs (AMD EPYC).", "Our DFT code, r²SCAN single point with band energies (12 atoms, 128 k-points, bands at 4 k-points): 17 s on 4 vCPUs (AMD EPYC).", "Our DFT code, r²SCAN DFPT Γ-point phonons, permittivity and Born charges with their ground state (12 atoms, 96 k-points, further k-points of its own for the field's response): 32 s on 16 vCPUs (AMD EPYC).", "pydefect, finite-size charge corrections, 100 runs: 2 to 4 s each on 4 vCPUs, summing to 3.6 min.", "Its runs, timed or not, include those on the perfect crystal, and the semilocal search for the defect's structures."]}}